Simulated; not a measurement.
{"formula": "NaTl2SbS4", "space_group": "Pmn2_1", "property": "relaxed structure and formation energy", "method": {"name": "r²SCAN+rVV10", "program": "our DFT code"}, "notes": ["A learned potential took the relaxation's first steps, and DFT finished it. No distortion of lower symmetry was looked for, except any that an order of spins or orbitals brings, so the crystal may be unstable against one.", "The values with spin–orbit coupling rest on a further run, with no atom moved. All the others leave it out. In our tests on six compounds, our DFT code and VASP differed by 0.01 eV per atom on average in the coupling's effect on the formation energy.", "The hull is built from a list of measured and predicted phases of these elements, in the same method. Most of those were relaxed by a learned potential and then loosely by DFT, which in a few left the potential's cell as it was.", "Without spin–orbit coupling, which lowers free atoms of Tl, Pb, Bi and Po, the cohesive energy is too high.", "A label such as S1 counts that element's sites, in the structure's order.", "The formation energy is relative to bcc Na, hcp Tl, rhombohedral Sb and orthorhombic S₈.", "Our list of phases has no other structure of this formula, so none was compared.", "The gap in r²SCAN+rVV10 is typically 20 to 30% too narrow, by our tests."], "values": {"formation_energy_eV_per_atom": -0.509, "energy_above_hull_meV_per_atom": 64, "cohesive_energy_eV_per_atom": 3.13, "band_gap_eV": 1.37, "gap_is_direct": false, "least_direct_gap_eV": 1.65, "density_g_per_cm3": 4.72, "volume_Å3_per_atom": 30.01, "magnetic_order": "none", "formation_energy_with_spin_orbit_eV_per_atom": -0.471, "band_gap_with_spin_orbit_eV": 1.34, "least_direct_gap_with_spin_orbit_eV": 1.6, "dimensions_of_bonding": 3, "is_polar": true, "nearest_neighbours_Å": {"Sb–S": 2.33, "Na–S": 2.74, "Tl–S": 2.88}, "neighbours": {"Na": "5 S at 2.74 to 3.24 Å [distorted NaS₅ trigonal bipyramid]", "Tl": "5 S at 2.88 to 3.34 Å and 1 Tl at 3.40 Å", "Sb": "4 S (1 at 2.33, 2 at 2.35 and 1 at 2.37 Å) [SbS₄ tetrahedron, angles 104 to 114°]", "S1": "1 Sb at 2.33 Å, 2 Na at 2.96 and 3.24 Å and 2 Tl at 3.15 Å", "S2": "1 Sb at 2.37 Å, 1 Na at 2.74 Å and 2 Tl at 2.88 Å", "S3": "1 Sb at 2.35 Å, 1 Na at 2.86 Å and 3 Tl (1 at 3.06, 1 at 3.27 and 1 at 3.34 Å)"}, "shortest_distances_of_other_pairs_Å": {"Na–Sb": 3.71, "Tl–Sb": 3.9}, "lowest_mixture_of_other_formulas": [{"formula": "Tl3SbS4", "space_group": "P-1", "share_of_atoms": 0.667, "formation_energy_eV_per_atom": -0.387, "structure_is_from": "the Materials Project"}, {"formula": "Na3SbS4", "space_group": "P-42_1c", "share_of_atoms": 0.333, "formation_energy_eV_per_atom": -0.943}], "energy_above_that_mixture_meV_per_atom": 64}, "structure": {"cell": {"a": 8.314, "b": 9.365, "c": 6.167}, "sites": [["Na", "2a", 0, 0.1016, 0], ["Tl", "4b", 0.2044, 0.349, 0.4841], ["Sb", "2a", 0, 0.8248, 0.5693], ["S", "2a", 0, 0.066, 0.4767], ["S", "2a", 0, 0.8103, 0.953], ["S", "4b", 0.2358, 0.7044, 0.4664]], "relaxed_in": "r²SCAN+rVV10", "before_relaxation": {"source": "a calculated one from the Alexandria database", "space_group": "Pmn2_1", "cell": {"a": 8.622, "b": 9.454, "c": 6.372}, "sites": [["Na", "2a", 0, 0.1089, 0], ["Tl", "4b", 0.211, 0.3368, 0.483], ["Sb", "2a", 0, 0.8273, 0.5572], ["S", "2a", 0, 0.0685, 0.4605], ["S", "2a", 0, 0.8198, 0.9325], ["S", "4b", 0.2291, 0.7054, 0.4591]]}}, "notes_on_the_results": {"notes": ["Through its 5 S, Na shares edges with 4 Tl and 1 Sb, and corners with 2 Na (Na–S–Na 168°), 4 Tl and 3 Sb. Through its 5 S, Tl shares edges with 2 Na, 2 Tl and 1 Sb, and corners with 2 Na, 4 Tl (Tl–S–Tl 65 to 154°) and 3 Sb. Through its 4 S, Sb shares edges with 1 Na and 2 Tl, and corners with 3 Na and 6 Tl.", "No moments survive from a start with parallel spins.", "The band gap is indirect, from a point near k = (0, 0, 0.47) to the zone-boundary point k = (0, 0.5, 0). The least direct gap lies at the zone-boundary point k = (0, 0.5, 0). Here k is in the reciprocal axes of the conventional cell."], "on_the_method": {"known_error": "On compounds with a large volume per atom in our tests, it missed measured formation enthalpies by 0.06 eV per atom and volumes by 1.7% on average. Its competing phases and elements may have used any of our builds. Put on one zero, their energies agreed within 0.13 meV per atom in nine of ten, but about one magnetic run in fifty ended in another state."}}, "run_times": {"relaxation_and_ground_state": ["The learned potential PET-MAD, first guess at the structure, which DFT may not use (16 atoms): 12 s on 4 vCPUs (Intel Xeon).", "Our DFT code, r²SCAN+rVV10 single point, 2 runs (16 atoms): 17 s (16 k-points) and 42 s (24 k-points, spin-polarised) on 4 vCPUs (Intel Xeon).", "Our DFT code, r²SCAN+rVV10 relaxation, 2 runs (16 atoms): 12 s (72 k-points, 2 steps) and 45 s (24 k-points, 8 steps) on 16 vCPUs (Intel Xeon).", "Our DFT code, r²SCAN+rVV10 single point with band energies, 2 runs (16 atoms, 24 k-points): 9 s (bands at 47 k-points) and 11 s (bands at 57 k-points) on 16 vCPUs (AMD EPYC).", "Our DFT code, r²SCAN+rVV10 single point with band energies (16 atoms, 24 k-points, bands at 7 k-points): 36 s on 4 vCPUs (Intel Xeon).", "Our DFT code, r²SCAN+rVV10+SOC single point with band energies (16 atoms, 16 k-points, bands at 14 k-points): 29 s on 16 vCPUs (Intel Xeon).", "Together these used 35 vCPU-minutes."]}}